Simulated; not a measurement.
{"formula": "HgTe", "space_group": "F-43m", "property": "lattice thermal conductivity", "of": {"temperature_K": 600}, "method": {"name": "the phonons' Boltzmann equation with three-phonon, four-phonon and isotope scattering but none by electrons, and wave-like tunnelling between branches, on forces from r²SCAN+rVV10", "program": "The DFT code, phono3py 4.13 and FourPhonon 1.3, with our own scripts for the force constants", "known_error": "In our tests near 300 K, some in PBEsol, crystals that were too anharmonic for this method or had imaginary modes came out at 0.3 to 4 times the measured value."}, "notes": ["The supercells' electrons are smeared by 0.2 eV, which weakens any anomaly that comes from the Fermi surface.", "Wavevectors q are in the reciprocal axes of the conventional cell.", "The values leave out spin–orbit coupling."], "caution": "Some of these results are doubtful; see the notes after them.", "values": {"conductivity_W_per_m_K": null}, "structure": {"cell": {"a": 6.526}, "sites": [["Hg", "4a", 0, 0, 0], ["Te", "4c", 0.25, 0.25, 0.25]], "relaxed_in": "r²SCAN+rVV10", "starting_structure": "a measured one from the Crystallography Open Database"}, "measured": ["The measured thermal conductivity of the lattice is 2.5 W/(m K) (quoted by Toberer et al., Journal of Materials Chemistry, 2011).", "Defects scatter too, so a real sample's value tends to lie below a perfect crystal's."], "ground_state": {"method": "r²SCAN+rVV10", "program": "dft", "energy_above_hull_meV_per_atom": 0, "magnetic_order": "none"}, "notes_on_the_results": {"notes": ["The conductivity isn't settled at 600 K, since in displacements as large as thermal motion's the cubic forces are 40.0% of the harmonic ones, and we trust this perturbation theory only up to 30%. The fitted force constants give no imaginary phonon.", "Its phonons' widths are on average 33.9% of their frequencies, counting none as over 100%, where we trust this perturbation theory only up to 8%. Without four-phonon scattering, whose calculated rates are unsure once they are so high, the mean width would be 7.8%. The solution itself came to 0.31 W/(m K), as a mean over directions. That and the figures below may be far off, and count as no values. In our tests, crystals that were too anharmonic mostly came out at 0.4 to 0.9 times their measured conductivities, but CuI at 4 times. The force constants were fitted to the forces in 76 randomly displaced supercells, without the long-range forces of Born charges, which need a gap.", "In r²SCAN+rVV10 the crystal has no gap, or one of under 0.1 eV. Heat that electrons carry, which is most of a good metal's, is left out, and so is their scattering of phonons. In our test, InAs, InSb and black phosphorus, whose calculated gaps are under 0.1 eV, came within 13% of their measured conductivities. Cu, TiC and θ-TaN came within 15% of the lattice's part in published calculations that have that scattering, but W was 4 times as high. Al was about 2 to 3.5 times as high as published even without it.", "The heat capacity is 1.19 MJ/(m³ K). In displacements as large as classical thermal motion's, the cubic forces are 40% of the harmonic ones. The strongest bonds set that figure, which says little of a loosely held atom. Over all the modes, most of which carry little heat, the phonons' widths are on average 33.9% of their frequencies, and would be 7.8% without four-phonon scattering. Four-phonon collisions make 73% of the scattering of those that carry the heat.", "Half of the heat is carried by phonons below 21 cm⁻¹, and nine tenths below 73, in a spectrum that reaches 143 and whose widest gap runs from 90 to 107. Half is carried by free paths of over 3.1 nm, in modes that hold 1.2% of the heat capacity. Half is carried by phonons that are faster than 1.4 km/s, and half by those that live longer than 1.7 ps. These medians follow whichever modes still carry the heat, so more scattering can raise them.", "By frequency, in steps of 10 cm⁻¹ from zero, the shares of the heat are 16, 33, 11, 3, 6, 11, 8, 8 and 2%, with 3% above 90. By branch, counted from the lowest at each wavevector, they are 21, 22, 54, 1, 1 and 1%.", "These are the 8 modes with the largest shares of the heat on this mesh of 9,261 wavevectors, each with its number of equivalent wavevectors, its frequency, speed and lifetime, and their joint share: branch 3 at q = (1/21, 1/21, 1/21), ×8, 13 cm⁻¹, 3.0 km/s, 13 ps, 5.6%; branch 1 at q = (1/7, 1/21, 1/21), ×24, 10 cm⁻¹, 1.4 km/s, 15 ps, 3.1%; branch 3 at q = (1/7, 1/21, 1/21), ×24, 22 cm⁻¹, 2.7 km/s, 4.0 ps, 3.1%; branch 2 at q = (1/21, 1/21, 1/21), ×8, 5 cm⁻¹, 1.1 km/s, 52 ps, 3.1%; branch 1 at q = (1/21, 1/21, 1/21), ×8, 5 cm⁻¹, 1.1 km/s, 52 ps, 3.1%; branch 3 at q = (2/21, 0, 0), ×6, 13 cm⁻¹, 2.6 km/s, 12 ps, 2.9%; branch 2 at q = (2/21, 2/21, 0), ×12, 10 cm⁻¹, 1.4 km/s, 25 ps, 2.9%; branch 3 at q = (2/21, 2/21, 0), ×12, 20 cm⁻¹, 2.7 km/s, 5.8 ps, 2.5%. The modes nearest Γ also stand for the longer waves that the mesh misses, so their shares, and those of the lowest frequencies, depend on the mesh. The four-phonon rates are sampled at random, so the lifetime and share of a mode that is scattered mostly that way can be far off.", "It would be the same with one isotope of each element, and the same by relaxation times, which treat every collision as resisting the flow. Tunnelling between modes gives 40% of it, or 0.12 W/(m K), which is left out of the shares of the heat above. Tunnelling isn't calculated again for any figure in grains, with one isotope or without four-phonon scattering. Our own correction for the longest sound waves, which phono3py's mesh samples poorly, gives 6% of the conductivity. In grains of 100 nm, whose walls scatter every phonon, it is 0.29 W/(m K), or 94% as much. No value is given without four-phonon scattering, since it came out over three times as high or unphysical, as can happen where a mode has almost no three-phonon decay on the mesh.", "At 600 K its phonons are strongly damped. Heat then also shifts their frequencies, which is left out, and can change the value by a third or more.", "A separate calculation of its harmonic spectrum, by frozen waves, found no imaginary mode at its own wavevectors.", "The remaining notes are on the crystal's structure and ground state.", "The ground state's bands, in r²SCAN+rVV10, touch or overlap only slightly, and that functional can close a real gap."]}, "run_times": {"this_property": ["Drawing of randomly displaced supercells: 1 s on 4 vCPUs (AMD EPYC).", "r²SCAN+rVV10 single point, 80 runs: from 14 s (18 atoms, 36 k-points) to 3.8 min (30 atoms, 48 k-points) on 16 vCPUs, summing to 76 min.", "phono3py and FourPhonon, phonon Boltzmann transport with three-phonon scattering and randomly sampled four-phonon processes, after a fit of force constants to given forces (2 atoms, 9,261 three-phonon q-points): 72 s on 16 vCPUs (AMD EPYC).", "Together these used 20 vCPU-hours."]}}